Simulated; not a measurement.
{"formula": "SrLa5Bi6", "space_group": "C2/m", "property": "relaxed structure and formation energy", "method": {"name": "r²SCAN+rVV10", "program": "our DFT code", "known_error": "On compounds with a large volume per atom in our tests, it missed measured formation enthalpies by 0.06 eV per atom and volumes by 1.7% on average. Its competing phases and elements may have used any of our builds. Put on one zero, their energies agreed within 0.13 meV per atom in nine of ten, but about one magnetic run in fifty ended in another state."}, "notes": ["A learned potential took the relaxation's first steps, and DFT finished it. No distortion of lower symmetry was looked for, except any that an order of spins or orbitals brings, so the crystal may be unstable against one.", "The hull is built from a list of measured and predicted phases of these elements, in the same method. Most of those were relaxed by a learned potential and then loosely by DFT, which in a few left the potential's cell as it was.", "Without spin–orbit coupling, which lowers free atoms of Tl, Pb, Bi and Po, the cohesive energy is too high.", "The states at the Fermi level are averaged over about 0.1 eV.", "A label such as La1 counts that element's sites, in the structure's order.", "Our list of phases has no other structure of this formula, so none was compared."], "values": {"formation_energy_eV_per_atom": -1.226, "energy_above_hull_meV_per_atom": 32, "cohesive_energy_eV_per_atom": 4.42, "band_gap_eV": 0.0, "states_at_fermi_level_per_eV_per_atom": 0.39, "unenhanced_sommerfeld_coefficient_mJ_per_K2_per_mol_of_atoms": 0.93, "density_g_per_cm3": 7.67, "volume_Å3_per_atom": 36.75, "magnetic_order": "none", "formation_energy_with_spin_orbit_eV_per_atom": -1.242, "band_gap_with_spin_orbit_eV": 0.0, "states_at_fermi_level_with_spin_orbit_per_eV_per_atom": 0.31, "dimensions_of_bonding": 3, "is_polar": false, "nearest_neighbours_Å": {"La–Bi": 3.27, "Sr–Bi": 3.38}, "neighbours": {"Sr": "6 Bi at 3.38 Å [octahedron]", "La1": "6 Bi (2 at 3.27 and 4 at 3.33 Å) [octahedron]", "La2": "6 Bi (2 at 3.31 and 4 at 3.32 Å) [octahedron]", "La3": "6 Bi (2 at 3.29, 2 at 3.32 and 2 at 3.33 Å) [octahedron]", "Bi1": "5 La (1 at 3.27 and 4 at 3.32 Å) and 1 Sr at 3.38 Å", "Bi2": "5 La at 3.29 to 3.33 Å and 1 Sr at 3.38 Å"}, "lowest_mixture_of_other_formulas": [{"formula": "LaBi", "space_group": "Fm-3m", "share_of_atoms": 0.833, "formation_energy_eV_per_atom": -1.305, "structure_is_from": "the Materials Project"}, {"formula": "Sr11Bi10", "space_group": "I4/mmm", "share_of_atoms": 0.135, "formation_energy_eV_per_atom": -1.06, "structure_is_from": "the Materials Project"}, {"formula": "Sr2Bi3", "space_group": "Pnna", "share_of_atoms": 0.032, "formation_energy_eV_per_atom": -0.855, "structure_is_from": "the Materials Project"}], "energy_above_that_mixture_meV_per_atom": 32}, "structure": {"cell": {"a": 8.144, "b": 14.103, "c": 8.145, "beta": 109.47}, "sites": [["Sr", "2a", 0, 0, 0], ["La", "2d", 0, 0.5, 0.5], ["La", "4g", 0, 0.3327, 0], ["La", "4h", 0, 0.1647, 0.5], ["Bi", "4i", 0.2555, 0, 0.7477], ["Bi", "8j", 0.2456, 0.3303, 0.7468]], "relaxed_in": "r²SCAN+rVV10", "before_relaxation": {"source": "a calculated one from the Alexandria database", "space_group": "C2/m", "cell": {"a": 8.19, "b": 14.197, "c": 8.181, "beta": 109.5}, "sites": [["Sr", "2a", 0, 0, 0], ["La", "2d", 0, 0.5, 0.5], ["La", "4g", 0, 0.3327, 0], ["La", "4h", 0, 0.1645, 0.5], ["Bi", "4i", 0.2561, 0, 0.7474], ["Bi", "8j", 0.245, 0.3299, 0.7463]]}}, "notes_on_the_results": {"notes": ["The values with spin–orbit coupling rest on a further run, with no atom moved. All the others leave it out. In our tests on six compounds, our DFT code and VASP differed by 0.01 eV per atom on average in the coupling's effect on the formation energy. The coupling's change in the states at the Fermi level is only rough, above all near a band's edge, since its tetrahedra aren't corrected for the bands' curvature.", "The formation energy is relative to fcc Sr (ferromagnetic in r²SCAN+rVV10, unlike the real metal; the moments lower that metal by about 8 meV per Sr atom), double hcp La and rhombohedral Bi.", "The relaxed crystal is itself among the listed phases, one from Alexandria.", "No lower state came from starting with parallel spins."]}, "run_times": {"relaxation_and_ground_state": ["The learned potential PET-MAD, first guess at the structure, which DFT may not use (12 atoms): 13 s on 4 vCPUs (AMD EPYC).", "Our DFT code, r²SCAN+rVV10 single point, 4 runs (12 atoms): from 16 s (100 k-points, light settings) to 29 s (3×3×3 k-mesh, spin-polarised) on 4 vCPUs (Intel Xeon 6975P-C), summing to 1.7 min.", "Our DFT code, r²SCAN+rVV10 relaxation (12 atoms, 100 k-points, 5 steps): 80 s on 4 vCPUs (Intel Xeon Platinum 8259CL).", "Our DFT code, r²SCAN+rVV10 relaxation (12 atoms, 6×6×6 k-mesh, 3 steps): 19 s on 16 vCPUs (AMD EPYC).", "Our DFT code, r²SCAN+rVV10 single point with band energies (12 atoms, 96 k-points, bands at 150 k-points): 99 s on 4 vCPUs (Intel Xeon 6975P-C).", "Our DFT code, r²SCAN+rVV10 single point with density of states (12 atoms, 36 k-points, 288-point k-mesh for the density of states): 49 s on 4 vCPUs (Intel Xeon 6975P-C).", "Our DFT code, r²SCAN+rVV10+SOC single point with density of states (12 atoms, 36 k-points, 288-point k-mesh for the density of states): 56 s on 16 vCPUs (Intel Xeon).", "Together these used 43 vCPU-minutes."]}}